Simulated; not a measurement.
{"conductor": "CuAl2 (θ phase)", "boundary": "Σ5 (310)[001] symmetric tilt boundary", "disorientation_deg": 36.9, "guest": "Ag in place of Cu", "series": ["The resistance that guests add to the Σ5 (310)[001] symmetric tilt boundary of CuAl2 (θ phase)", "The resistance that Ag adds to conductors' grain boundaries"], "method": "Landauer transmission at zero bias between two semi-infinite perfect crystals, from plane-wave PAW DFT in our DFT code, in r²SCAN, PBEsol and LAK (the meta-GGA of Lebeda, Aschebrock and Kümmel), all on one structure. The junction's potential comes from a slab of 162 atoms, with about 15 Å or more of each crystal, k-points that span 38 Å or more, a Gaussian smearing of 0.1 eV and no search for lower electronic states. Each crystal's potential comes from a bulk run of its own. The plane waves fade out smoothly around 450 eV in r²SCAN, 360 eV in PBEsol and 570 eV in LAK. The conductance per area, G, is averaged over the electrons' energies at 300 K, with the atoms at rest, and is summed over 1,414 inequivalent k-points in r²SCAN, which the program refined. With G₁ and G₂ the perfect crystals' ballistic conductances, the specific resistance is 1/G − (1/G₁ + 1/G₂)/2, a formula that takes the arriving electrons' directions to be randomised. 1 fΩ m² is 10⁻¹⁵ Ω m². Those sizes and methods are of the cell with 2.2 guests per nm². The clean boundary has the same cutoffs, in its own repeat.", "structure_found_by": "The clean boundary is flat, ordered and at 0 K. 829 trials on interatomic potentials, ranked by the learned potential PET-MAD, proposed its forms, at the crystal's own composition. r²SCAN relaxed the best in a periodic bicrystal, whose boundaries are about 13 Å apart, and this is the lowest that ended soundly, or the simplest that ties with it. It was then set between two perfect crystals at r²SCAN's lattice, which were held at the offset of that bicrystal's grains, and r²SCAN relaxed the 21 Å between them again, in a slab with about 7 Å or more of each. At 1.1 guests per nm², a learned potential proposed the guest's sites, r²SCAN relaxed 3 of them, and the lowest sound one was taken. Each denser cell starts from that site in a smaller repeat, with no new search, so it needn't be the lowest form at its coverage, and whether it would form wasn't calculated. Every cell was relaxed as a bicrystal with guests at one of its two boundaries, whose grains could part and slide, and then between perfect crystals as the clean one was. The guests are an ordered array, and not a random one. The dilute guest had no moment over 0.1 μB, so no cell has spin.", "tests": "On 15 ordered grain boundaries in 11 conductors, 25 Å of each crystal in the slab changed the resistance by at most 0.5%. Relaxing a region about 10 Å thicker around each of those boundaries changed its resistance by at most 2%. As a second code, SIESTA with TBtrans repeated 200 of our smaller ordered boundaries in PBEsol, on the same structures and by the same formula. Of those, 95 had a guest, and 183 were drawn at random. It gave no result on 2 more. Our DFT code's whole resistance differed from SIESTA's by a median 1.3%, and by at most 20%. In seven null tests, in which the guest was the host's own atom in a shaken supercell, the resistance came within 1.5% of the clean boundary's, and our margin for a real change is twice that. Without the refined run, what the guests add in the main method moved by a median 0.2% of the clean boundary's resistance, and by at most 3%, in 51 cells of 19 cases. A null test at copper's coherent twin was then 3.6% off, so without that run the margin is 7% at a boundary that reflects under a tenth.", "lab_check": "We found no usable measurement of what a known amount of an impurity adds to a boundary's resistance. On elemental metals' clean boundaries this method missed its lab check, as in earlier studies, since real polycrystals resisted up to several times as much.", "doubts": ["Some of these results are doubtful; see the notes after them."], "the_dilute_site": {"about": "In r²SCAN, PBEsol and RPBE, on r²SCAN's structures, scaled to each method's lattice, at a fixed length and at 0 K. A negative energy favours the boundary over the guest's lowest such site in the bulk. In 20 tests, twice the area moved such an energy by about 0.04 eV on average (3 to 6% of the mean size), and by 0.2 eV at most. The lab check above isn't of these energies.", "sort": "in place of Cu", "distance_from_the_boundary's_plane_A": 0.0, "segregation_energy_eV": {"r²SCAN": -0.09, "PBEsol": -0.07, "RPBE": -0.07}}, "by_coverage": [{"guests_per_nm2": 1.1, "guests'_spacing_along_their_rows_and_between_those_A": [9.6, 9.5], "doubts": ["Some of these results are doubtful; see the notes after them."], "results": {"r²SCAN": {"specific_resistance_fOhm_m2": 0.501, "conductance_per_fOhm_m2": 0.6323, "perfect_crystal's_ballistic_conductance_per_fOhm_m2": 0.926, "percent_of_channels_reflected": 31.7, "program's_estimate_of_the_k_sum's_error_in_the_conductance_percent": 0.7}, "PBEsol": {"specific_resistance_fOhm_m2": 0.448, "conductance_per_fOhm_m2": 0.6698, "perfect_crystal's_ballistic_conductance_per_fOhm_m2": 0.957, "percent_of_channels_reflected": 30.0, "program's_estimate_of_the_k_sum's_error_in_the_conductance_percent": 0.6}, "LAK": {"specific_resistance_fOhm_m2": 0.522, "conductance_per_fOhm_m2": 0.6166, "perfect_crystal's_ballistic_conductance_per_fOhm_m2": 0.91, "percent_of_channels_reflected": 32.2, "program's_estimate_of_the_k_sum's_error_in_the_conductance_percent": 0.7}}, "clean_boundary's_specific_resistance_fOhm_m2": {"r²SCAN": 0.502, "PBEsol": 0.447, "LAK": 0.524}, "added_resistance_fOhm_m2": {"r²SCAN": -0.001, "PBEsol": 0.0, "LAK": -0.002}, "added_as_percent_of_the_clean": {"r²SCAN": 0, "PBEsol": 0, "LAK": 0}, "agreement": "The change is within our margin of 3% in every method.", "in_r²SCAN": {"guest's_neighbours_within_1.25_times_its_shortest_bonds_A": {"Cu": [2.46, 2.46], "Al": [2.63, 2.63, 2.67, 2.67, 2.68, 2.68, 2.72, 2.73]}, "widening_over_the_clean_boundary_A": 0.05, "grains'_slide_from_the_start_A": 0.0, "largest_change_in_a_distance_under_3.5_A_from_the_start_A": 0.04, "guest's_Bader_charge_e": -2.05}, "notes_on_the_results": {"doubts": ["In r²SCAN and PBEsol and LAK this cell or the clean one lacks the second, refined self-consistent run, so their difference is less sure."]}}, {"guests_per_nm2": 2.2, "guests'_spacing_along_their_rows_and_between_those_A": [4.8, 9.5], "doubts": ["Some of these results are doubtful; see the notes after them."], "results": {"r²SCAN": {"specific_resistance_fOhm_m2": 0.506, "conductance_per_fOhm_m2": 0.6303, "perfect_crystal's_ballistic_conductance_per_fOhm_m2": 0.925, "percent_of_channels_reflected": 31.9, "program's_estimate_of_the_k_sum's_error_in_the_conductance_percent": 0.7}, "PBEsol": {"specific_resistance_fOhm_m2": 0.454, "conductance_per_fOhm_m2": 0.6666, "perfect_crystal's_ballistic_conductance_per_fOhm_m2": 0.956, "percent_of_channels_reflected": 30.2, "program's_estimate_of_the_k_sum's_error_in_the_conductance_percent": 0.6}, "LAK": {"specific_resistance_fOhm_m2": 0.527, "conductance_per_fOhm_m2": 0.6146, "perfect_crystal's_ballistic_conductance_per_fOhm_m2": 0.909, "percent_of_channels_reflected": 32.4, "program's_estimate_of_the_k_sum's_error_in_the_conductance_percent": 0.7}}, "clean_boundary's_specific_resistance_fOhm_m2": {"r²SCAN": 0.502, "PBEsol": 0.447, "LAK": 0.524}, "added_resistance_fOhm_m2": {"r²SCAN": 0.003, "PBEsol": 0.007, "LAK": 0.003}, "added_as_percent_of_the_clean": {"r²SCAN": 1, "PBEsol": 1, "LAK": 0}, "agreement": "The change is within our margin of 3% in every method.", "in_r²SCAN": {"guest's_neighbours_within_1.25_times_its_shortest_bonds_A": {"Cu": [2.4, 2.4], "Al": [2.63, 2.63, 2.67, 2.69, 2.69, 2.7, 2.76, 2.76]}, "widening_over_the_clean_boundary_A": 0.1, "grains'_slide_from_the_start_A": 0.0, "largest_change_in_a_distance_under_3.5_A_from_the_start_A": 0.08, "guest's_Bader_charge_e": -1.91}, "notes_on_the_results": {"doubts": ["In r²SCAN and PBEsol and LAK this cell or the clean one lacks the second, refined self-consistent run, so their difference is less sure."]}}], "the_boundary": {"about": "In r²SCAN, for the clean boundary in the periodic bicrystal. A bond joins unlike atoms within 3.2 Å. An atom is disturbed if its neighbours lie, as a root mean square, over a tenth of the shortest bond from their places in either grain.", "lattice_constants_A": [6.001, 6.001, 4.8], "energy_J_m2": 0.273, "excess_volume_A3_per_A2": 0.07, "repeat's_area_A2": 45.5, "the_boundary's_plane_is": "a mirror", "disturbed_atoms_per_nm2": 22.0, "net_bonds_missing_per_nm2": 0.0, "shortest_distances_A": {"bicrystal": {"Al–Al": 2.64, "Al–Cu": 2.38, "Cu–Cu": 2.35}, "bulk": {"Al–Al": 2.7, "Al–Cu": 2.56, "Cu–Cu": 2.4}}}, "structure_at_2.2_guests_per_nm2": {"guest's_place_among_the_atoms_between_counted_from_0": 34, "repeat_in_the_plane_A": [[4.7997, 0.0, 0.0], [2.3999, 9.4891, 0.0]], "lower_crystal": {"fills_the_heights_below_A": 2.877, "vectors_A": [[4.7997, 0.0, 0.0], [-2.3999, 9.4891, 0.0], [-2.3999, 3.7956, 1.8978]], "atoms_A": [["Cu", 1.2, 2.846, 5.723], ["Cu", 3.6, 2.846, 5.723], ["Al", 0.0, -0.605, 7.881], ["Al", 2.4, 4.399, 7.361], ["Al", 0.0, 2.586, 7.966], ["Al", 2.4, 1.208, 7.277]]}, "atoms_between_A": [["Al", 4.8, 3.108, 3.48], ["Al", 4.799, 6.303, 3.556], ["Cu", 6.002, 8.541, 3.821], ["Cu", 3.6, 8.542, 3.82], ["Al", 2.401, 1.289, 4.086], ["Al", 2.4, 4.493, 4.172], ["Al", 2.402, 6.909, 5.375], ["Al", 4.802, 0.608, 5.458], ["Cu", 1.202, 2.848, 5.717], ["Cu", 3.6, 2.846, 5.719], ["Al", 4.797, 5.092, 5.974], ["Al", 4.8, 8.291, 6.065], ["Al", 2.405, 1.213, 7.276], ["Al", 2.398, 4.421, 7.325], ["Cu", 5.997, 6.654, 7.611], ["Cu", 3.597, 6.656, 7.617], ["Al", 2.406, 8.9, 7.864], ["Al", 4.803, 2.575, 7.954], ["Al", 4.779, 4.992, 9.142], ["Al", 4.811, 8.204, 9.242], ["Cu", 1.212, 0.951, 9.528], ["Cu", 3.604, 0.941, 9.538], ["Al", 2.389, 3.203, 9.713], ["Al", 2.376, 6.368, 9.838], ["Al", 2.454, 8.799, 11.056], ["Al", 4.788, 2.537, 11.076], ["Cu", 1.196, 4.745, 11.367], ["Cu", 3.543, 4.711, 11.384], ["Al", 4.674, 6.908, 11.639], ["Al", 2.394, 0.769, 11.807], ["Al", 2.42, 5.982, 13.392], ["Al", 4.797, 4.288, 13.392], ["Al", 4.854, 1.253, 13.392], ["Cu", 3.599, 8.476, 13.392], ["Ag", 5.997, 8.352, 13.392], ["Al", 2.401, 3.104, 13.392], ["Al", 2.394, 0.769, 14.977], ["Al", 4.674, 6.908, 15.145], ["Cu", 3.543, 4.711, 15.399], ["Cu", 1.196, 4.745, 15.416], ["Al", 4.788, 2.537, 15.707], ["Al", 2.454, 8.799, 15.728], ["Al", 2.376, 6.368, 16.945], ["Al", 2.389, 3.203, 17.07], ["Cu", 3.604, 0.941, 17.245], ["Cu", 1.212, 0.951, 17.256], ["Al", 4.811, 8.204, 17.541], ["Al", 4.78, 4.992, 17.641], ["Al", 4.803, 2.575, 18.829], ["Al", 2.406, 8.9, 18.919], ["Cu", 3.598, 6.656, 19.166], ["Cu", 5.997, 6.653, 19.172], ["Al", 2.399, 4.42, 19.459], ["Al", 2.405, 1.212, 19.508], ["Al", 4.8, 8.291, 20.718], ["Al", 4.798, 5.092, 20.809], ["Cu", 3.601, 2.846, 21.065], ["Cu", 1.202, 2.848, 21.066], ["Al", 4.802, 0.608, 21.325], ["Al", 2.402, 6.909, 21.408], ["Al", 2.401, 4.493, 22.612], ["Al", 2.402, 1.289, 22.697], ["Cu", 3.6, 8.542, 22.964], ["Cu", 6.002, 8.541, 22.962], ["Al", 4.8, 6.303, 23.228], ["Al", 4.8, 3.108, 23.303]], "upper_crystal": {"fills_the_heights_above_A": 23.907, "vectors_A": [[-4.7997, 0.0, 0.0], [2.3999, -9.4891, 0.0], [2.3999, -3.7956, 1.8978]], "atoms_A": [["Cu", 1.2, 0.948, 17.265], ["Cu", -1.2, 0.948, 17.265], ["Al", 2.4, 4.399, 19.422], ["Al", 0.0, -0.605, 18.902], ["Al", 2.4, 1.208, 19.507], ["Al", 0.0, 2.586, 18.818]]}}, "notes_on_the_results": {"doubts": ["Its disturbed atoms lie in separate layers, or spread over more than 9 Å, so it may include a fault beside the named boundary, and its values are those of the whole."]}, "run_times": ["r²SCAN relaxation between two leads, in our DFT code (114 atoms): 16 s on one H200.", "r²SCAN relaxation of a bicrystal and its third vector, in our DFT code, 2 runs (84 to 168 atoms): 48 to 123 s each on 32 vCPUs (AMD EPYC 9755).", "r²SCAN relaxation of a bicrystal and its third vector, in our DFT code, 2 runs (84 to 168 atoms): 10 to 11 s each on one H100.", "r²SCAN relaxation between two leads, in our DFT code, 2 runs (114 to 228 atoms): 85 to 200 s each on 32 vCPUs (AMD EPYC 9755).", "r²SCAN transmission in our DFT code, 2 runs (162 to 324 atoms): 82 to 458 s each on one H100.", "PBEsol transmission in our DFT code (324 atoms): 369 s on one H100.", "LAK transmission in our DFT code, 2 runs (162 to 324 atoms): 117 to 595 s each on one H100.", "PBEsol transmission in our DFT code, 2 runs (162 atoms): 914 to 2,147 s each on 32 vCPUs (AMD EPYC 9755).", "r²SCAN transmission in our DFT code (162 atoms): 1,775 s on 32 vCPUs (AMD EPYC).", "LAK transmission in our DFT code (162 atoms): 2,842 s on 32 vCPUs (AMD EPYC)."]}